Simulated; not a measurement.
{"material": "amorphous In₇₀Sn₁₈Zn₁₂ oxide", "family": "amorphous oxide semiconductors", "design": {"base": "In", "second": "Sn", "second_percent": 18, "third": "Zn", "third_percent": 12, "fourth": null, "fourth_percent": 0}, "nominal_atomic_percent": {"In": 27.67, "O": 60.47, "Sn": 7.11, "Zn": 4.74}, "method": "The learned potential PET-MAD-S 1.6 cooled 6 melts of about 101 atoms (starting temperature 3000 to 3500 K) at 67 to 230 K/ps, with its pressure corrected to DFT's, to 45% of their starting temperature, and then to 300 K in a few ps. r²SCAN+rVV10 then relaxed each glass's atoms and volume at 0 K. Springs kept the hot anions from pairing. So fast a quench leaves more disorder than a real glass has, and the composition may really crystallise or unmix. VASP then calculated the cells in r²SCAN+rVV10 at one k-point, without spin. A cell counts as relaxed if no force is over 0.15 eV/Å. A learned potential proposes how the ions follow a strain or a field, and directions in which it slides are pinned. That can leave one cell's modulus a fifth too high. The moduli are Voigt's averages, an upper bound. Neighbours are counted within 1.32 times the cation's usual distance to its three nearest anions, and their means are over the cations. The mean bond length averages each kind of bond's median. The formation energy is from the elements' crystals and molecules, whose runs had their own cutoff and k-meshes, with no correction. The electrons' responses are plain r²SCAN's. ε∞ is from our DFT code, by perturbation theory on a 3×3×3 mesh, with the cells as VASP had relaxed them. The ions' part of κ is VASP's, with Born charges from a finite field at one k-point. The spectrum is VASP's, of independent electrons on a 3×3×3 mesh, with the empty bands raised by HSE06's shift. Tauc's line is fitted where α is 30,000 to 200,000 per cm, and no gap is given where it ends well below the cells' lowest transitions. The index is at 633 nm, from our DFT code's ε∞, with that spectrum's dispersion.", "check_against_measurements": {"summary": "Against measurements on dense films and bulk glasses of oxides and oxynitrides, this method's mean error, and its root-mean-square error in a change, were: density 1% low and 5% (45 cases); Young's modulus 18% low and 21% (29 cases); index 1% high and 3% (34 cases); dielectric constant κ 3% low and 37% (76 cases); Tauc gap 13% low and 23% (31 cases, and 1 with no value). Over amorphous materials of all sorts, they were 1% high and 2% for 50 bond lengths, and 1% high and 13% for 53 coordination numbers. No formation energy or thermal conductivity was compared. Those cases had ε∞ from VASP's finite field at one k-point, so the index and κ with our DFT code's ε∞ haven't been compared with measurements.", "properties": {"density": {"bar": "met", "least_change_taken_as_resolved": "12%"}, "Young's modulus": {"bar": "missed, with an error in a change of 21% (23% among films), against a bar of 11% and 64% for predicting no change", "least_change_taken_as_resolved": "26%"}, "refractive index": {"bar": "missed, with an error in a change of 4.1% among films, against a bar of 3.5% and 19% for predicting no change", "least_change_taken_as_resolved": "7%"}, "dielectric constant κ": {"bar": "missed, with an error in a change of 37% (45% among films), against a bar of 15% and 90% for predicting no change", "least_change_taken_as_resolved": "57%"}, "mean bond length": {"bar": "missed, with an error in a change of 2.7% among films, against a bar of 2% and 22% for predicting no change", "least_change_taken_as_resolved": "4%"}, "mean coordination number": {"bar": "missed, with an error in a change of 13% (15% among films), against a bar of 10% and 69% for predicting no change", "least_change_taken_as_resolved": "17%"}}}, "density_g_per_cm3": {"mean": 6.738, "standard_error": 0.03, "cells": 6}, "youngs_modulus_gpa": {"mean": 105.152, "standard_error": 4.595, "cells": 6}, "refractive_index": {"mean": 2.201, "standard_error": 0.009, "cells": 4}, "static_dielectric_constant": {"mean": 16.268, "standard_error": 0.268, "cells": 4}, "mean_coordination": {"mean": 5.525, "standard_error": 0.044, "cells": 6}, "mean_bond_length_angstrom": {"mean": 2.13, "standard_error": 0.003, "cells": 6}, "formation_energy_ev_per_atom": {"mean": -1.758, "standard_error": 0.004, "cells": 6}, "reuss_lower_bound_on_youngs_modulus_gpa": 82.704, "neighbours": {"In": {"O": {"number": 5.685, "median_distance_angstrom": 2.162}}, "O": {"In": {"number": 2.602, "median_distance_angstrom": 2.162}, "Sn": {"number": 0.662, "median_distance_angstrom": 2.065}, "Zn": {"number": 0.349, "median_distance_angstrom": 2.017}}, "Sn": {"O": {"number": 5.651, "median_distance_angstrom": 2.065}}, "Zn": {"O": {"number": 4.414, "median_distance_angstrom": 2.017}}}, "notes_on_the_results": {"remarks": ["1 of the 6 melts showed Bragg peaks at first, and ended amorphous only when cooled again, faster.", "HSE06's highest filled and lowest empty levels at Γ, which may be a defect's, lie 1.97, 1.91, 1.94, 2.02 eV apart in the cells. It puts the six levels on each side of the gap 1.10 eV further apart, on average, than r²SCAN does.", "No Tauc gap is given, since the fitted line ends below the cells' lowest transitions.", "The cells' own indices are 2.174, 2.207, 2.210, 2.215, and those cells' mean density is 6.778 g/cm³.", "These cells' mean spectrum absorbs at the index's wavelength (α is about 2,000 cm⁻¹), so that figure is the real part."]}, "run_times": ["r²SCAN response to a field in our DFT code, 4 runs (101 to 102 atoms): 29 to 47 s each on one H100."]}